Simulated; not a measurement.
{"formula": "ScCoIn2", "space_group": "Cmcm", "property": "plasma frequency and Fermi velocity", "method": {"name": "r²SCAN", "program": "The DFT code and BoltzTraP2 26.3.1", "known_error": "In our tests on 28 metals, its plasma frequencies missed the measured ones by 13% in the median and were mostly too high, most of all in the magnets Fe and FeSn, at 1.7 and 2.6 times the measured."}, "notes": ["BoltzTraP2 interpolated the bands from 630 irreducible k-points. The sums over the Fermi surface are at 300 K, without spin–orbit coupling. The plasma frequency is Drude's, unscreened. All electrons are taken to have one mean free path λ, which isn't calculated. Correlations that make electrons heavier are left out.", "These are the figures of the magnetic order that is given, and can change much with that order.", "The remaining notes are on the crystal's structure and ground state.", "r²SCAN puts the magnetic metals Cr, Fe and Co too low in energy beside many of their compounds, so one that has been made can seem unstable, most of all where that element is among its competing phases.", "A non-collinear magnetic order, of which none was calculated, may be lower.", "r²SCAN can give a metal moments that are too large, or that the real one lacks, and can choose the wrong order."], "caution": "The crystal's structure or ground state is in some doubt; see the notes after the results.", "structure": {"cell": {"a": 3.431, "b": 10.595, "c": 8.398}, "sites": [["Sc", "4c", 0, 0.0641, 0.25], ["Co", "4c", 0, 0.7601, 0.25], ["In", "8f", 0, 0.3619, 0.044]], "relaxed_in": "r²SCAN", "starting_structure": "a guess, made by putting other elements into a known structure and scaling its cell"}, "values": {"plasma_frequency_eV": 2.54, "rms_fermi_velocity_1e5_m_per_s": 3.67, "resistivity_times_mean_free_path_1e-16_ohm_m2": 30.9, "lowest_plasma_frequency_eV": 0.95, "highest_plasma_frequency_eV": 3.15, "resistivity_times_mean_free_path_along_best_axis_1e-16_ohm_m2": 20.6, "resistivity_times_mean_free_path_along_worst_axis_1e-16_ohm_m2": 202}, "ground_state": {"method": "r²SCAN", "program": "dft", "energy_above_hull_meV_per_atom": 87, "magnetic_order": "antiferromagnetic"}, "notes_on_the_results": {"notes": ["The plasma frequency is 3.15 eV along a, 2.92 along b and 0.95 along c, with a root mean square of 2.54. On their own k-mesh, these sums have 0.35 states per eV and atom at the Fermi level.", "The resistivity times λ is 20.6 × 10⁻¹⁶ Ω m² along a, 23.0 along b and 202 along c, with a harmonic mean of 30.9.", "The remaining notes are on the crystal's structure and ground state.", "The crystal's relaxation moved far from the starting structure."]}, "run_times": {"this_property": ["r²SCAN single point with band energies, 5 runs (8 atoms, 576 k-points, spin-polarised): from 31 s (bands at 238 k-points) to 55 s (bands at 320 k-points) on 16 vCPUs (AMD EPYC), summing to 3.6 min.", "BoltzTraP2, band interpolation and Boltzmann transport, 3 runs (8 atoms, 10 bands): from 4 s (120 irreducible k-points) to 6 s (630 irreducible k-points) on 4 vCPUs (AMD EPYC), summing to 14 s.", "Together these used 58 vCPU-minutes."]}}